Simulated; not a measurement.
{"formula": "La2Pd4SnSb3", "space_group": "P-4m2", "property": "relaxed structure and formation energy", "method": {"name": "r²SCAN", "program": "dft", "known_error": "On compounds other than oxides and halides in our tests, it missed measured formation enthalpies by 0.06 eV per atom and volumes by 1.6% on average. Its competing phases and elements may have used any of our builds. Put on one zero, their energies agreed within 0.13 meV per atom in nine of ten, but about one magnetic run in fifty ended in another state."}, "notes": ["A learned potential took the relaxation's first steps, and DFT finished it. No distortion of lower symmetry was looked for, except any that an order of spins or orbitals brings, so the crystal may be unstable against one.", "The values with spin–orbit coupling rest on a further run, with no atom moved. All the others leave it out.", "The hull is built from a list of measured and predicted phases of these elements, in the same method. Most of those were relaxed by a learned potential and then loosely by DFT, which in a few left the potential's cell as it was.", "In our tests the cohesive energies of 22 transition metals missed by 0.4 eV per atom on average, and a compound carries its elements' errors in proportion.", "The states at the Fermi level are averaged over about 0.1 eV.", "A label such as Pd1 counts that element's sites, in the structure's order.", "Our list of phases has no other structure of this formula, so none was compared.", "r²SCAN puts grey tin, the reference for Sn, about 0.1 eV per atom too far below white tin, the metal (against the real difference in Mehl et al., arXiv:2010.07168). So a metal's formation energy can be about 0.1 eV too high for each Sn atom, as our fit to measured intermetallics also finds, with a wide scatter. That changes its energy above the hull only where elemental Sn is a competing phase."], "structure": {"cell": {"a": 4.6, "c": 10.788}, "sites": [["La", "2g", 0, 0.5, 0.2396], ["Pd", "1a", 0, 0, 0], ["Pd", "1b", 0.5, 0.5, 0], ["Pd", "2g", 0, 0.5, 0.6294], ["Sn", "1c", 0.5, 0.5, 0.5], ["Sb", "1d", 0, 0, 0.5], ["Sb", "2g", 0, 0.5, 0.8707]], "relaxed_in": "r²SCAN", "before_relaxation": {"source": "a calculated one from the Alexandria database", "space_group": "P-4m2", "cell": {"a": 4.582, "c": 11.015}, "sites": [["La", "2g", 0, 0.5, 0.2378], ["Pd", "1a", 0, 0, 0], ["Pd", "1b", 0.5, 0.5, 0], ["Pd", "2g", 0, 0.5, 0.6328], ["Sn", "1c", 0.5, 0.5, 0.5], ["Sb", "1d", 0, 0, 0.5], ["Sb", "2g", 0, 0.5, 0.8699]]}}, "values": {"formation_energy_eV_per_atom": -0.953, "energy_above_hull_meV_per_atom": 6, "cohesive_energy_eV_per_atom": 4.47, "band_gap_eV": 0.0, "states_at_fermi_level_per_eV_per_atom": 0.45, "unenhanced_sommerfeld_coefficient_mJ_per_K2_per_mol_of_atoms": 1.06, "density_g_per_cm3": 8.64, "volume_Å3_per_atom": 22.83, "magnetic_order": "none", "formation_energy_with_spin_orbit_eV_per_atom": -0.948, "band_gap_with_spin_orbit_eV": 0.0, "states_at_fermi_level_with_spin_orbit_per_eV_per_atom": 0.45, "dimensions_of_bonding": 3, "is_polar": false, "nearest_neighbours_Å": {"Pd–Sb": 2.6, "Pd–Sn": 2.69, "La–Pd": 3.46}, "neighbours": {"La": "8 Pd (4 at 3.46 and 4 at 3.55 Å), 6 Sb (4 at 3.46 and 2 at 3.63 Å) and 2 Sn at 3.63 Å [1 more Sb at 3.98 Å]", "Pd1 and Pd2": "4 Sb at 2.69 Å, 4 Pd at 3.25 Å and 4 La at 3.46 Å", "Pd3": "3 Sb (1 at 2.60 and 2 at 2.69 Å), 2 Sn at 2.69 Å and 4 La at 3.55 Å", "Sn": "4 Pd at 2.69 Å, 4 Sb at 3.25 Å and 4 La at 3.63 Å [distorted cuboctahedron]", "Sb1": "4 Pd at 2.69 Å, 4 Sn at 3.25 Å and 4 La at 3.63 Å [distorted cuboctahedron]", "Sb2": "5 Pd (1 at 2.60 and 4 at 2.69 Å) and 4 La at 3.46 Å [1 more La at 3.98 Å]"}, "lowest_mixture_of_other_formulas": [{"formula": "LaPd2Sb2", "space_group": "P4/nmm", "share_of_atoms": 0.5, "formation_energy_eV_per_atom": -0.955, "structure_is_from": "the Materials Project"}, {"formula": "LaPdSb", "space_group": "P6_3/mmc", "share_of_atoms": 0.3, "formation_energy_eV_per_atom": -1.268, "structure_is_from": "the Materials Project"}, {"formula": "PdSn", "space_group": "Pnma", "share_of_atoms": 0.2, "formation_energy_eV_per_atom": -0.503, "structure_is_from": "the Materials Project"}], "energy_above_that_mixture_meV_per_atom": 6}, "notes_on_the_results": {"notes": ["The formation energy is relative to double hcp La, fcc Pd (ferromagnetic in r²SCAN, unlike the real metal; the moments lower that metal by about 10 meV per Pd atom), grey Sn and rhombohedral Sb.", "No lower state came from starting with parallel spins."]}, "run_times": {"relaxation_and_ground_state": ["The learned potential PET-MAD, first guess at the structure, which DFT may not use (10 atoms): 13 s on 4 vCPUs (Intel Xeon).", "r²SCAN single point, 5 runs (10 atoms): from 14 s (144 k-points, light settings) to 31 s (384 k-points) on 4 vCPUs (AMD EPYC), summing to 1.8 min.", "r²SCAN relaxation (10 atoms, 192 k-points, 4 steps): 11 s on 16 vCPUs (AMD EPYC).", "r²SCAN single point with band energies (10 atoms, 196 k-points, bands at 121 k-points): 15 s on 16 vCPUs (AMD EPYC).", "r²SCAN single point with density of states (10 atoms, 147 k-points, 1,176-point k-mesh for the density of states): 11 s on 16 vCPUs (AMD EPYC).", "r²SCAN+SOC single point with density of states (10 atoms, 147 k-points, 1,176-point k-mesh for the density of states): 28 s on 16 vCPUs (AMD EPYC).", "Together these used 26 vCPU-minutes."]}}